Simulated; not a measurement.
{"formula": "Ti3ON3", "space_group": "I-43m", "property": "relaxed structure and formation energy", "method": {"name": "r²SCAN", "program": "dft", "known_error": "On compounds other than oxides and halides in our tests, it missed measured formation enthalpies by 0.06 eV per atom and volumes by 1.6% on average. Its competing phases and elements may have used any of our builds. Put on one zero, their energies agreed within 0.13 meV per atom in nine of ten, but about one magnetic run in fifty ended in another state."}, "notes": ["A learned potential took the relaxation's first steps, and DFT finished it. No distortion of lower symmetry was looked for, except any that an order of spins or orbitals brings, so the crystal may be unstable against one.", "The hull is built from a list of measured and predicted phases of these elements, in the same method. Most of those were relaxed by a learned potential and then loosely by DFT, which in a few left the potential's cell as it was.", "In our tests the cohesive energies of 22 transition metals missed by 0.4 eV per atom on average, and a compound carries its elements' errors in proportion.", "The states at the Fermi level are averaged over about 0.1 eV.", "The formation energy is relative to ω-Ti (lower in r²SCAN than its usual form), O₂ molecules and N₂ molecules.", "Our list of phases has no other structure of this formula, so none was compared."], "values": {"formation_energy_eV_per_atom": -2.076, "energy_above_hull_meV_per_atom": 58, "cohesive_energy_eV_per_atom": 6.54, "band_gap_eV": 0.0, "states_at_fermi_level_per_eV_per_atom": 0.2, "unenhanced_sommerfeld_coefficient_mJ_per_K2_per_mol_of_atoms": 0.48, "density_g_per_cm3": 4.49, "volume_Å3_per_atom": 10.65, "magnetic_order": "none", "dimensions_of_bonding": 3, "is_polar": false, "nearest_neighbours_Å": {"Ti–O": 1.93, "Ti–N": 2.04}, "neighbours": {"Ti": "1 O at 1.93 Å and 5 N (1 at 2.04, 2 at 2.06 and 2 at 2.15 Å) [TiON₅ octahedron, angles 86 to 99°]", "O": "3 Ti at 1.93 Å", "N": "5 Ti (1 at 2.04, 2 at 2.06 and 2 at 2.15 Å)"}, "shortest_distances_of_other_pairs_Å": {"Ti–Ti": 2.89}, "lowest_mixture_of_other_formulas": [{"formula": "Ti8N9", "space_group": "P-1", "share_of_atoms": 0.759, "formation_energy_eV_per_atom": -1.872, "structure_is_from": "our own calculations"}, {"formula": "TiO2", "space_group": "I4_1/amd", "share_of_atoms": 0.214, "formation_energy_eV_per_atom": -3.326, "structure_is_from": "the Materials Project"}, {"formula": "N2", "space_group": "Pa-3", "share_of_atoms": 0.027, "formation_energy_eV_per_atom": -0.016, "structure_is_from": "the Materials Project"}], "energy_above_that_mixture_meV_per_atom": 58}, "structure": {"cell": {"a": 8.417}, "sites": [["Ti", "24g", 0.1215, 0.1215, 0.3714], ["O", "8c", 0.1445, 0.1445, 0.1445], ["N", "24g", 0.1233, 0.1233, 0.6137]], "relaxed_in": "r²SCAN", "before_relaxation": {"source": "a calculated one from the Alexandria database", "space_group": "I-43m", "cell": {"a": 8.458}, "sites": [["Ti", "24g", 0.1217, 0.1217, 0.3717], ["O", "8c", 0.1438, 0.1438, 0.1438], ["N", "24g", 0.1234, 0.1234, 0.6149]]}}, "notes_on_the_results": {"notes": ["Through its 1 O and 5 N, Ti shares edges with 9 Ti, and corners with 4 Ti (Ti–N–Ti 175°).", "The TiO₂ in the mixture lies 14 meV per atom below its usual form, which is in space group P4_2/mnm (COD 9001681).", "No lower state came from starting with parallel spins.", "Its Fermi level lies about 1.4 eV above a gap of about 0.4 eV, with 4 electrons between them for every 28 atoms."]}, "run_times": {"relaxation_and_ground_state": ["The learned potential PET-MAD, first guess at the structure, which DFT may not use (28 atoms): 17 s on 4 vCPUs (Intel Xeon).", "r²SCAN single point, 5 runs (28 atoms): from 7 s (5×5×5 k-mesh, light settings) to 68 s (7×7×7 k-mesh) on 4 vCPUs, summing to 2.4 min.", "r²SCAN relaxation (28 atoms, 5×5×5 k-mesh, 7 steps): 26 s on 4 vCPUs (AMD EPYC 9R45).", "r²SCAN single point with band energies (28 atoms, 6×6×6 k-mesh, bands at 47 k-points): 34 s on 4 vCPUs (AMD EPYC 9R45).", "Together these used 15 vCPU-minutes."]}}